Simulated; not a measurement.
{"formula": "SrCo3B2", "space_group": "P6/mmm", "property": "optical response and colour of a metal", "method": {"name": "r²SCAN", "program": "dft", "known_error": "In our tests on 21 metals, its reflectance near 633 nm missed the measured one by 4 percentage points in the median, but by 19 to 28 in copper, TiN and AuAl₂, and in an earlier test by 38 in VN."}, "notes": ["The spectrum is that of independent particles, without local fields or spin–orbit coupling. The free electrons' damping isn't calculated, but taken as 0.1 eV. The transitions between bands are smeared by 0.1 eV, and their lifetimes, which would smooth peaks and dips, are left out.", "A reflectance is a flat surface's at normal incidence, and the colour is that of its mirror reflection in daylight. They and ε are means over polarisations. The film is free-standing and has that mean ε, and the sunlight is AM1.5G. The sphere is far smaller than the wavelength, and a value for a range is a mean over photon energy.", "The lowest plasmon is taken as the first energy at which ε₁ rises through zero with an ε₂ under 2, or under 5 if that zero is sharp. The strongest peak of energy loss can lie far higher. Over 8 eV ε₁ often grazes zero, so the plasmon can be many eV wide, and another zero could have counted. Its energy hasn't been tested against measurement.", "The remaining notes are on the crystal's structure and ground state.", "r²SCAN puts the magnetic metals Cr, Fe and Co too low in energy beside many of their compounds, so one that has been made can seem unstable, most of all where that element is among its competing phases."], "values": {"unscreened_plasma_energy_of_free_electrons_eV": 3.27, "least_unscreened_plasma_energy_over_polarisations_eV": 3.04, "polarisation_of_plasmon_and_onset": "along c", "lowest_plasmon_eV": 13.1, "interband_onset_eV": null, "reflectance_percent": {"450 nm": 43, "550 nm": 45, "633 nm": 46, "650 nm": 47}, "permittivity_at_633_nm": {"ε1": 2.2, "ε2": 15}, "interband_ε2": {"0.5 eV": 46, "0.75 eV": 33, "1 eV": 18, "1.25 eV": 23, "1.5 eV": 21, "2 eV": 14, "3 eV": 12, "5 eV": 5.9}, "colour_CIELAB": {"L*": 73, "a*": -1, "b*": 2, "C*": 2}, "sunlight_absorbed_by_an_opaque_piece_percent": 49, "daylight_through_a_10_nm_film_percent": 31, "width_of_hyperbolic_range_eV": 0.0, "absorption_of_a_small_sphere_in_water_um2_per_um3": {"400 to 700 nm": 17, "700 to 1350 nm": 6.5}, "mean_interband_ε2_from_800_to_2500_nm": 27}, "structure": {"cell": {"a": 5.285, "c": 2.758}, "sites": [["Sr", "1a", 0, 0, 0], ["Co", "3g", 0.5, 0, 0.5], ["B", "2c", "1/3", "2/3", 0]], "relaxed_in": "r²SCAN", "starting_structure": "a calculated one from the Alexandria database"}, "ground_state": {"method": "r²SCAN", "program": "dft", "energy_above_hull_meV_per_atom": 188, "magnetic_order": "none"}, "notes_on_the_results": {"notes": ["The free electrons' plasma energy is 3.27 eV (3.0 across c and 3.7 along c). The plasmon is given for light polarised along c, where the crystal conducts best. That polarisation's ε₁ first rises through zero at 0.93 eV, but with an ε₂ of 8.7 that is too damped to count as a plasmon. The lowest zero that is sharp, or has little loss, is the plasmon at 13.10 eV.", "Up to 8 eV, the mean ε₂ of the transitions between bands has local peaks of 25 at 1.4 eV and 8.3 at 6.1 eV. For light polarised along c, the ε₂ of the transitions between bands is already over 1 at 0.3 eV, the lowest energy that is looked at, so no onset is given. A clear window, in which it stays under 1 just above the plasmon, is looked for only where the plasmon lies under 5 eV.", "At 633 nm, depending on the polarisation, it reflects 45% across c and 48% along c, a contrast of 3 points.", "Between 0.5 and 5 eV, a small sphere of it in water absorbs with its most prominent peak at 4.76 eV, where its cross-section for each volume is 56 μm² per μm³ and ε is −0.03 + 5.3i for the polarisation that absorbs most. The sphere's plasmon needs ε₁ near −3.5 and a small ε₂.", "From 6.34 eV to 7.23 eV, ε₁ is negative for one polarisation and positive for another, and that is the widest of several such stretches. But to count as hyperbolic it has to be larger in size than ε₂ in both, and no such range is 0.05 eV wide. Within that stretch it comes nearest at 6.66 eV, where ε is 1.1 + 7.1i across c and −1.3 + 8.6i along c."]}, "run_times": {"this_property": ["r²SCAN single point with independent-particle optics (6 atoms, 1,024 k-points, 77 bands, k·p interpolation between the k-points): 62 s on 4 vCPUs (Intel Xeon)."]}}